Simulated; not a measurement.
{"formula": "Zn2SnSb2", "space_group": "I4cm", "property": "orbital make-up of the electronic states", "method": {"name": "r²SCAN+rVV10, with Löwdin's projections of the states", "program": "our DFT code", "known_error": "In our tests on 61 crystals, our DFT code and VASP agreed within 0.05 eV on a centre and 1 point on a share nine times in ten, but another choice of orbitals often changes a share by 10 to 60% of itself, and typically moves a centre by 0.1 eV, or by 0.3 for an early metal's d and 0.7 for a metal's p."}, "notes": ["Our DFT code projects the states on free atoms' orbitals, made orthogonal by Löwdin's method, and our own script averages over energy, so counts and shares are approximate.", "A shell's centre is the mean energy of the middle 80% of its filled states, over all its element's atoms, and its marks are the means around their 10% and 90% points. Its count includes its share of the bonds, so a formally empty shell has one too.", "In our tests against measurement (in arXiv:1505.05245 and arXiv:2007.11150), r²SCAN put the d states of Zn and Cd 1.6 to 3.2 eV too high.", "Energies are from the Fermi level, and states are counted down to −17 eV. A shell may have gaps between its marks, so its centre is a mean and needn't be a level. Weight in a distant band can pull a mark far out, and the centre too.", "Densities of states are of both spins, and are converged to about 5%, except beside narrow peaks and in dips. Those at the Fermi level are averaged over about 0.1 eV, so beside a steep edge they take in its tail.", "The rest of the states lies in shells that aren't named, such as most elements' outer s, or in no orbital, as between the atoms. Most metals' empty p shells aren't projected on, so their neighbours' counts and shares take in part of that weight.", "These states are calculated without spin–orbit coupling, which would split Sb 5p and Sn 5p."], "structure": {"cell": {"a": 8.463, "c": 6.991}, "sites": [["Zn", "8c", 0.1145, 0.6145, 0], ["Sn", "4a", 0, 0, 0.0719], ["Sb", "8c", 0.1768, 0.6768, 0.6431]], "relaxed_in": "r²SCAN+rVV10", "starting_structure": "a calculated one from the Alexandria database"}, "values": {"filled_shells": {"Zn 3d": {"electrons_per_atom": 10.0, "centre_eV": -7.33, "lower_mark_eV": -7.6, "upper_mark_eV": -7.0}, "Sn 5s": {"electrons_per_atom": 1.8, "centre_eV": -6.41, "lower_mark_eV": -9.5, "upper_mark_eV": -1.9}, "Sn 5p": {"electrons_per_atom": 2.2, "centre_eV": -3.07, "lower_mark_eV": null, "upper_mark_eV": -0.6}, "Sb 5s": {"electrons_per_atom": 1.8, "centre_eV": -9.17, "lower_mark_eV": -10.8, "upper_mark_eV": -4.1}, "Sb 5p": {"electrons_per_atom": 4.1, "centre_eV": -2.54, "lower_mark_eV": -6.4, "upper_mark_eV": -0.5}}, "states_at_the_fermi_level_per_eV_per_atom": 0.22, "mean_states_per_eV_per_atom_in_ranges_from_the_fermi_level": {"−1.5 to 0 eV": 0.57, "−0.3 to 0 eV": 0.42, "0 to 0.3 eV": 0.22, "0 to 1.5 eV": 0.18}, "shares_at_the_fermi_level_percent": {"Sb 5p": 62, "Sn 5p": 18, "Sn 5s": 6, "Sb 5s": 2, "Zn 3d": 2, "the rest": 10}, "states_at_the_fermi_level_per_eV_per_atom_of_its_element": {"Zn 3d": 0.009, "Sn 5s": 0.061, "Sn 5p": 0.2, "Sb 5s": 0.013, "Sb 5p": 0.34}}, "ground_state": {"method": "r²SCAN+rVV10", "program": "our DFT code", "energy_above_hull_meV_per_atom": 112, "magnetic_order": "none"}, "notes_on_the_results": {"notes": ["Part of Sn 5p lies far down, among the s bands, which pull its lower mark down to −8.8 eV, so that isn't given as a value.", "Within 1.5 eV of the Fermi level the density of states, per eV and atom and averaged over about 0.1 eV, is highest (0.69) at −1.15 eV. Within 1.5 eV of the Fermi level it is lowest (0.091) at +1.05 eV."]}, "run_times": {"this_property": ["Our DFT code, r²SCAN+rVV10 single point with density of states (10 atoms, 7×7×7 k-mesh, 12×12×12 k-mesh for the density of states): 36 s on 16 vCPUs (AMD EPYC)."]}}